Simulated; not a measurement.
{"series": "Hf(CH3)2* → Hf(CH2)(CH3)* + H*, on the clean faces of conductors", "what_changes": "the face", "about": "These values are gathered from the members' own records, and the series may have further members that aren't given here. A pair of members is compared in the methods that have both. The methods disagree on it if two put it in opposite orders, each by more than any stated margin, and it's otherwise too close to tell if one is within that margin. Signs are counted likewise. A percentage is null where the mean size is within the margin. Agreement between methods doesn't show that they're right.", "quantities": [{"quantity": "the reaction's energy, in eV", "methods_and_checks": ["Plane-wave PAW DFT. rev-vdW-DF2 made the structures and vibrations, from starts that learned potentials proposed, and r²SCAN+rVV10, optB88-vdW and RPBE are single points on those structures. optB88-vdW is close kin to rev-vdW-DF2, so their agreement shows little, and RPBE has no dispersion, so it binds large fragments too weakly. A star marks what is adsorbed. Each fragment is alone in its cell on a clean face, where a film that grows is crowded and rough. Energies are electronic, with no zero-point energy unless they say so. Against 9 binding energies of H, O and small molecules on Ru, Rh and Ir, derived from measurements, the mean absolute error was 0.33 eV (29% of the mean size) in rev-vdW-DF2, 0.49 (43%) in r²SCAN+rVV10, 0.33 (29%) in optB88-vdW and 0.29 (25%) in RPBE. In rev-vdW-DF2, all of them were too strong. RPBE's error is mostly that of NH₃ and two alkanes, which it binds too weakly or not at all. In rev-vdW-DF2, 7 differences between them of over 0.2 eV (0.61 on average) were 25% off, and 100% had the right sign. So rev-vdW-DF2 missed our pass mark (0.2 eV and 25%, with differences under 50% off and 85% right in sign). Trends between faces are barely tested. No measured case had a halogen, a precursor or a large ligand, or was on Mo or a compound. In all 26 whole reactions that were checked against tabulated enthalpies (of metal halides, carbonyls and RuO₄), all four methods put the way from the gaseous precursor to the film too far uphill, by a mean 1.6 to 1.9 eV a molecule (47% to 57% of the mean size). Their spread doesn't show this error, and how it's shared among the steps is unknown."], "members": [{"member": "HfN(100)", "rev-vdW-DF2": 0.13, "r²SCAN+rVV10": -0.13, "optB88-vdW": -0.02, "RPBE": -0.03}, {"member": "HfSi(210)", "rev-vdW-DF2": 0.41, "r²SCAN+rVV10": 0.47, "optB88-vdW": 0.47, "RPBE": 0.7}], "agreement": {"margin": 0.05, "all methods but RPBE": {"on_each_member's_sign": {"agree": 1, "disagree": 1}, "on_each_pair's_order": {"agree": 1, "disagree": 0}}, "all methods": {"on_each_member's_sign": {"agree": 1, "disagree": 1}, "on_each_pair's_order": {"agree": 1, "disagree": 0}}, "r²SCAN+rVV10 against rev-vdW-DF2": {"on_each_member's_sign": {"agree": 1, "disagree": 1}, "on_each_pair's_order": {"agree": 1, "disagree": 0}, "mean_difference": -0.1, "mean_absolute_difference_as_percent_of_the_mean_size": 59.3, "mean_absolute_difference_in_changes_between_members_as_percent_of_their_mean_size": 114.3}, "optB88-vdW against rev-vdW-DF2": {"on_each_member's_sign": {"agree": 1, "disagree": 0, "too_close_to_tell": 1}, "on_each_pair's_order": {"agree": 1, "disagree": 0}, "mean_difference": -0.045, "mean_absolute_difference_as_percent_of_the_mean_size": 38.9, "mean_absolute_difference_in_changes_between_members_as_percent_of_their_mean_size": 75.0}, "RPBE against rev-vdW-DF2": {"on_each_member's_sign": {"agree": 1, "disagree": 0, "too_close_to_tell": 1}, "on_each_pair's_order": {"agree": 1, "disagree": 0}, "mean_difference": 0.065, "mean_absolute_difference_as_percent_of_the_mean_size": 83.3, "mean_absolute_difference_in_changes_between_members_as_percent_of_their_mean_size": 160.7}}}, {"quantity": "the barrier, as the rise from the reactants to the highest of them, the top and the products, in eV", "methods_and_checks": ["Plane-wave PAW DFT. rev-vdW-DF2 made the structures and vibrations, from starts that learned potentials proposed, and r²SCAN+rVV10, optB88-vdW and RPBE are single points on those structures. optB88-vdW is close kin to rev-vdW-DF2, so their agreement shows little, and RPBE has no dispersion, so it binds large fragments too weakly. A star marks what is adsorbed. Each fragment is alone in its cell on a clean face, where a film that grows is crowded and rough. Energies are electronic, with no zero-point energy unless they say so. Against 15 barriers of small molecules on Ru, Rh, Ir and NiAl, derived from measurements (three are those of functionals that match molecular beams, one of them RPBE), the mean absolute error was 0.41 eV (46% of the mean size) in rev-vdW-DF2, 0.50 (55%) in r²SCAN+rVV10, 0.35 (39%) in optB88-vdW and 0.16 (18%) in RPBE. On average rev-vdW-DF2 put the 7 from the gas 0.56 eV (77%) too low, the 5 splittings on the surface 0.29 eV (31%) too low and the 3 recombinations 0.28 eV (22%) too high. In rev-vdW-DF2, 29 differences between them of over 0.2 eV (0.87 on average) were 58% off, and 86% had the right sign. So rev-vdW-DF2 missed our pass mark (0.2 eV and 25%, with differences under 50% off and 85% right in sign). RPBE met it. Trends between faces are barely tested. No measured case had a halogen, a precursor or a large ligand, or was on Mo or a silicide. In all 26 whole reactions that were checked against tabulated enthalpies (of metal halides, carbonyls and RuO₄), all four methods put the way from the gaseous precursor to the film too far uphill, by a mean 1.6 to 1.9 eV a molecule (47% to 57% of the mean size). Their spread doesn't show this error, and how it's shared among the steps is unknown."], "members": [{"member": "HfN(100)", "rev-vdW-DF2": 0.72, "r²SCAN+rVV10": 0.72, "optB88-vdW": 0.75, "RPBE": 0.75}, {"member": "HfSi(210)", "rev-vdW-DF2": 1.03, "r²SCAN+rVV10": 1.08, "optB88-vdW": 1.07, "RPBE": 1.12}], "agreement": {"margin": 0.05, "all methods but RPBE": {"on_each_member's_sign": {"agree": 2, "disagree": 0}, "on_each_pair's_order": {"agree": 1, "disagree": 0}}, "all methods": {"on_each_member's_sign": {"agree": 2, "disagree": 0}, "on_each_pair's_order": {"agree": 1, "disagree": 0}}, "r²SCAN+rVV10 against rev-vdW-DF2": {"on_each_member's_sign": {"agree": 2, "disagree": 0}, "on_each_pair's_order": {"agree": 1, "disagree": 0}, "mean_difference": 0.025, "mean_absolute_difference_as_percent_of_the_mean_size": 2.9, "mean_absolute_difference_in_changes_between_members_as_percent_of_their_mean_size": 16.1}, "optB88-vdW against rev-vdW-DF2": {"on_each_member's_sign": {"agree": 2, "disagree": 0}, "on_each_pair's_order": {"agree": 1, "disagree": 0}, "mean_difference": 0.035, "mean_absolute_difference_as_percent_of_the_mean_size": 4.0, "mean_absolute_difference_in_changes_between_members_as_percent_of_their_mean_size": 3.2}, "RPBE against rev-vdW-DF2": {"on_each_member's_sign": {"agree": 2, "disagree": 0}, "on_each_pair's_order": {"agree": 1, "disagree": 0}, "mean_difference": 0.06, "mean_absolute_difference_as_percent_of_the_mean_size": 6.9, "mean_absolute_difference_in_changes_between_members_as_percent_of_their_mean_size": 19.4}}}]}